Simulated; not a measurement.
{"formula": "BaInTe2", "space_group": "P2_1/c", "property": "plasma frequency and Fermi velocity", "method": {"name": "r²SCAN+rVV10", "program": "The DFT code and BoltzTraP2 26.3.1", "known_error": "In our tests on 28 metals, its plasma frequencies missed the measured ones by 13% in the median and were mostly too high, most of all in the magnets Fe and FeSn, at 1.7 and 2.6 times the measured."}, "notes": ["The sums over the Fermi surface are at 300 K, without spin–orbit coupling. The plasma frequency is Drude's, unscreened. All electrons are taken to have one mean free path λ, which isn't calculated. Correlations that make electrons heavier are left out."], "caution": "Some of these results are doubtful; see the notes after them.", "values": {"plasma_frequency_eV": 1.58, "rms_fermi_velocity_1e5_m_per_s": 5.44, "resistivity_times_mean_free_path_1e-16_ohm_m2": 118, "lowest_plasma_frequency_eV": 0.33, "highest_plasma_frequency_eV": 2.66, "resistivity_times_mean_free_path_along_best_axis_1e-16_ohm_m2": 43.2, "resistivity_times_mean_free_path_along_worst_axis_1e-16_ohm_m2": null}, "structure": {"cell": {"a": 8.396, "b": 9.925, "c": 8.314, "beta": 111.42}, "sites": [["Ba", "4e", 0.2426, 0.1194, 0.5031], ["In", "4e", 0.3016, 0.6768, 0.6114], ["Te", "4e", 0.0614, 0.6853, 0.8072], ["Te", "4e", 0.4622, 0.1005, 0.2174]], "relaxed_in": "r²SCAN+rVV10", "starting_structure": "a calculated one from the Alexandria database"}, "ground_state": {"method": "r²SCAN+rVV10", "program": "dft", "energy_above_hull_meV_per_atom": 134, "magnetic_order": "none"}, "notes_on_the_results": {"notes": ["The plasma frequency is 2.66 eV along b, 0.56 at 11° from [101] and 0.33 at 10° from [10−1], with a root mean square of 1.58. On their own k-mesh, these sums have 0.13 states per eV and atom at the Fermi level.", "The resistivity times λ is 43.2 × 10⁻¹⁶ Ω m² along b, 593 at 9° from [101] and 1700 at 9° from [10−1], with a harmonic mean of 118. A product of over 999 isn't given as a value, since it is only rough, and the k-mesh's noise can make it far too low.", "A check of the slopes at some points suggests that the interpolation makes the plasma frequency about 3% too high.", "Its free electrons move almost only along one direction. Such a metal often opens a gap by a Peierls distortion, which needs a larger cell or less symmetry than the relaxation allows.", "The remaining notes are on the crystal's structure and ground state.", "The ground state's bands, in r²SCAN+rVV10, touch or overlap only slightly, and that functional can close a real gap."]}, "run_times": {"this_property": ["r²SCAN+rVV10 single point with band energies, 26 runs (16 atoms, 72 k-points): from 24 s (bands at 40 k-points) to 3.9 min (bands at 1,522 k-points) on 16 vCPUs (AMD EPYC), summing to 62 min.", "BoltzTraP2, band interpolation and Boltzmann transport, 5 runs (16 atoms, 4 bands): from 2 s (40 irreducible k-points) to 19 s (1,952 irreducible k-points) on 4 vCPUs (AMD EPYC), summing to 31 s.", "BoltzTraP2, band interpolation and Boltzmann transport, 2 runs (16 atoms, 4 bands): 64 s (5,355 irreducible k-points) and 11 min (15,220 irreducible k-points) on 32 vCPUs (AMD EPYC).", "Together these used 23 vCPU-hours."]}}